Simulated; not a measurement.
{"formula": "BiO(IO3)", "space_group": "Pca2_1", "property": "an insulator's gap by self-consistent GW, with excitons in the screening", "method": {"name": "QSGW with the vertex, starting from the crystal as relaxed in r²SCAN+rVV10", "program": "VASP 6.6.1; our DFT code", "as_run": ["QSGW with the vertex, by VASP on top of our DFT code's G₀W₀, on the structure that r²SCAN+rVV10 relaxed in our DFT code, without spin–orbit coupling or phonons. Starting from HSE06, the levels and orbitals are iterated in both G and the screening, first plainly and then with the attraction between electrons and holes in the screening."], "by_quantity": ["band gap, least direct gap: QSGW with the vertex"], "in_general": "Quasiparticle self-consistent GW, with a vertex that adds the attraction between electrons and holes to its screening, and so removes most of plain QSGW's excess. A like method missed measured gaps by 0.3 eV on average over 101 crystals (Großmann and colleagues, 2025). Spin–orbit coupling and phonons, which both narrow gaps, are left out. Our DFT code calculates the first step and VASP the further cycles. Our own scripts extrapolate the first step in plane waves and k-points, add the cycles' change, corrected for their coarse mesh, and interpolate onto denser bands.", "caveats": ["The vertex's step is from 4 k-points, with 72 filled bands and 34 empty ones. The numerical error is about ±0.33 eV, its largest part from the vertex's bands and cycles."]}, "notes": ["QSGW with the vertex, by VASP on top of our DFT code's G₀W₀, on the structure that r²SCAN+rVV10 relaxed in our DFT code, without spin–orbit coupling or phonons. Starting from HSE06, the levels and orbitals are iterated in both G and the screening, first plainly and then with the attraction between electrons and holes in the screening.", "The attraction between electrons and holes makes the electrons screen more strongly, and that is what narrows the gap."], "values": {"band_gap_by_QSGW_with_the_vertex_in_eV": 4.48, "least_direct_gap_by_QSGW_with_the_vertex_in_eV": 4.68}, "structure": {"cell": {"a": 5.621, "b": 11.016, "c": 5.702}, "sites": [["Bi", "4a", 0.016, 0.1102, 0], ["I", "4a", 0.0021, 0.368, 0.4776], ["O", "4a", 0.1177, 0.2189, 0.3859], ["O", "4a", 0.1531, 0.7017, 0.227], ["O", "4a", 0.2398, 0.001, 0.7359], ["O", "4a", 0.2418, 0.4315, 0.1342]], "relaxed_in": "r²SCAN+rVV10", "starting_structure": "a measured one from the Crystallography Open Database"}, "notes_on_the_results": {"notes": ["Band gap by QSGW with the vertex: 4.48 eV, indirect, from the zone-boundary point k = (0.5, 0.5, 0) to the zone-boundary point k = (0, 0.5, 0). The least direct gap is 4.68 eV, at the zone-boundary point k = (0, 0.5, 0). Here k is in the reciprocal axes of the conventional cell.", "Between the two edge states HSE06 gives a gap of 3.56 eV, one step of GW from it gives 4.23, QSGW gives 4.79 and QSGW with the vertex gives 4.48.", "Spin–orbit coupling narrows r²SCAN's gap by 0.23 eV, which isn't included."], "on_the_method": {"uncertainty_of_the_calculation": {"band gap": "0.33 eV"}}}, "run_times": {"this_calculation": ["Our DFT code, G₀W₀@HSE06 quasiparticle energies with their ground state, 2 runs (24 atoms, 914 bands, 100 eV screening cutoff): 39 s (8 k-points) and 92 s (18 k-points) on 16 vCPUs (AMD EPYC).", "Our DFT code, G₀W₀@r²SCAN quasiparticle energies with their ground state, 3 runs (24 atoms, 2 k-points): from 15 s (914 bands, 100 eV screening cutoff) to 60 s (1,827 bands, 165 eV screening cutoff) on 4 vCPUs (AMD EPYC), summing to 1.8 min.", "Our DFT code, G₀W₀@r²SCAN quasiparticle energies with their ground state (24 atoms, 2 k-points, 3,489 bands, 260 eV screening cutoff): 87 s on 16 vCPUs (Intel Xeon).", "Our DFT code, r²SCAN+rVV10 single point with band energies, 2 runs (24 atoms, 24 k-points): 13 s (bands at 2 k-points) and 17 s (bands at 7 k-points) on 4 vCPUs (AMD EPYC).", "Our DFT code, r²SCAN single point (24 atoms, 24 k-points): 15 s on 4 vCPUs (AMD EPYC).", "Our DFT code, r²SCAN single point (24 atoms, 120 k-points): 10 s on 16 vCPUs (AMD EPYC).", "Our DFT code, r²SCAN single point with band energies, 3 runs (24 atoms, 24 k-points): from 13 s (bands at 48 k-points) to 21 s (bands at 61 k-points) on 16 vCPUs, summing to 54 s.", "Our DFT code, r²SCAN single point with band energies (24 atoms, 24 k-points, bands at 4 k-points): 13 s on 4 vCPUs (AMD EPYC).", "Our DFT code, r²SCAN+SOC single point with band energies (24 atoms, 24 k-points, with a search for the band edges over many further k-points): 33 s on 16 vCPUs (AMD EPYC)."]}}